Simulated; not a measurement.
{"formula": "Ag2SnSeS2", "space_group": "Cmc2_1", "property": "point defect", "of": {"defect": "S on Se's site"}, "method": {"name": "HSE06 supercell at one k-point, with the atoms held where r²SCAN+rVV10 left them after a search in PBEsol, and corrected for its size", "program": "VASP 6.6.1, with our DFT code for the band gap and the permittivities, and pydefect 0.10.1 for the correction"}, "notes": ["VASP then ran HSE06 on one of the defect's structures and on the perfect cell, with the atoms held. Those are the states that were stable in r²SCAN or might become so, and the hybrid hasn't tested any other charge. The valence-band top is the perfect cell's highest level, moved by r²SCAN's step from its k-point to the true top, and the gap of 1.0 eV is HSE06's by our DFT code. These values leave out spin–orbit coupling, which hardly changes the ground state's gap.", "An electron that might trap itself beside it wasn't sought. Only the nearest neighbours are listed, so longer bonds may be left out.", "The remaining notes are on the crystal's structure and ground state.", "r²SCAN+rVV10 puts Cu's and Ag's filled d levels too high, so such a compound's gap is typically 0.6 to 1.1 eV too narrow, and can close."], "caution": "Some of these results are doubtful; see the notes after them.", "structure": {"cell": {"a": 12.276, "b": 7.176, "c": 6.844}, "sites": [["Ag", "8b", 0.174, 0.1447, 0], ["Sn", "4a", 0, 0.3287, 0.4623], ["Se", "4a", 0, 0.3275, 0.8449], ["S", "8b", 0.164, 0.1797, 0.3644]], "relaxed_in": "r²SCAN+rVV10", "starting_structure": "a calculated one from the Alexandria database"}, "values": {"host_band_gap_eV": 1.04, "stable_charges": [0], "transition_levels": []}, "ground_state": {"method": "r²SCAN+rVV10", "program": "our DFT code", "energy_above_hull_meV_per_atom": 40, "magnetic_order": "none"}, "repeats": [{"of": "the study of a defect in HSE06", "report": ["Our DFT code repeated one HSE06 run for each charge that counts, on the structure that was picked from VASP's runs, with its own PAW files. Counting from the valence-band top, it has no level in the gap. VASP's values are in brackets. The gap, the step from the supercell's k-point to the true valence-band top and the permittivity weren't repeated. Our DFT code's orbitals weren't examined, so VASP's runs decide which states count.", "VASP finds no donor level, and the states that our DFT code repeated give none. VASP finds no acceptor level, and the states that our DFT code repeated give none."], "run_times": {"this_calculation": ["Our DFT code, HSE06 single point, 2 runs (48 atoms, 1 k-point): 40 to 83 s each on 16 vCPUs.", "Our DFT code, r²SCAN+rVV10 single point with band energies (12 atoms, 64 k-points, bands at 26 k-points): 50 s on 4 vCPUs (Intel Xeon).", "Together these used 36 vCPU-minutes."]}}], "notes_on_the_results": {"notes": ["Charges from +2 to −2 were calculated, in a supercell of 48 atoms whose images lie 9.9 Å apart. There, at one mean-value k-point, away from Γ, VASP relaxed 19 defect structures with PBEsol, and then, with r²SCAN+rVV10, the best at each charge that the defect held. A relaxation stops, often at its first step in the second functional, once it is predicted to gain under 4 meV more in the first or 8 meV in the second, and that gain is counted. One that runs out of steps may have up to 50 meV left. The size correction (after Kumagai and Oba) uses a static permittivity of 9.7 to 12.4 by axis, from our DFT code's perturbation theory with r²SCAN. That functional gives this crystal a direct gap of only 0.46 eV, so the permittivity is a rough one, from a coarse k-mesh that avoids the points of high symmetry.", "The defect is neutral at every Fermi level, with no level found in the gap. No positive state was found to be stable in the gap. No negative state was found to be stable in the gap.", "Counting from the valence-band top, the study from r²SCAN+rVV10's energies, in the same gap, has no level in the gap.", "At a charge of 0, it has 2 Sn at 2.49 to 2.52 Å and 2 Ag at 2.64 Å, where Se had 2 Sn at 2.61 Å and 2 Ag at 2.72 Å.", "At a charge of 0 at least one starting structure didn't settle, or rearranged the whole cell, and is left out."], "on_the_method": {"known_error": "This sort of defect wasn't checked systematically, but donors' levels deeper than 0.1 eV were 0.3 eV from measured ones on average, and anion vacancies' 0.5 eV."}}, "run_times": {"this_property": ["Our DFT code, r²SCAN single point, 2 runs (12 atoms): 15 s (36 k-points) and 34 s (128 k-points) on 4 vCPUs (AMD EPYC).", "Our DFT code, r²SCAN single point with band energies (12 atoms, 96 k-points, bands at 92 k-points): 16 s on 16 vCPUs (AMD EPYC).", "Our DFT code, r²SCAN single point with band energies (12 atoms, 96 k-points, bands at 4 k-points): 20 s on 4 vCPUs (AMD EPYC).", "Our DFT code, HSE06 single point with band energies (12 atoms, 64 k-points, bands at 1 k-point): 2.4 min on 16 vCPUs (Intel Xeon).", "Our DFT code, r²SCAN single point with band energies (12 atoms, 64 k-points, bands at 4 k-points): 34 s on 4 vCPUs (Intel Xeon).", "Our DFT code, r²SCAN DFPT permittivity and Born charges with their ground state (12 atoms, 36 k-points): 4.0 min on 16 vCPUs (Intel Xeon).", "Our DFT code, r²SCAN DFPT Γ-point phonons with their ground state (12 atoms, 36 k-points): 17 min on 16 vCPUs (Intel Xeon).", "pydefect, finite-size charge corrections, 18 runs: 2 to 3 s each on 4 vCPUs (AMD EPYC), summing to 51 s.", "Its runs, timed or not, include those on the perfect crystal, and the semilocal search for the defect's structures."]}}